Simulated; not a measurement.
{"formula": "Ag2NpO4", "space_group": "C2/m", "property": "electric field gradients and quadrupole couplings", "method": {"name": "r²SCAN+U (U = 1 eV on Np)", "program": "dft", "known_error": "In our tests on 74 crystals, none a known magnet or with a U, 83 quadrupole couplings lay typically 10% from the measured ones, but small ones can be far off, and in four salts with nearly degenerate d orbitals Fe's Mössbauer splittings were mostly 1.6 to 3 times too large."}, "notes": ["The gradients are for atoms at rest. Vzz is the tensor's principal value of largest size. A coupling is the size of eQVzz/h, for the isotope's tabulated quadrupole moment Q (Stone, IAEA, INDC(NDS)-0833, 2021). A site's number counts its element's sites in the structure's order.", "Spin–orbit coupling is left out, which can move the gradients at and beside Np. In our tests it moved some heavy elements' by next to nothing, and Bi's in Bi₂Se₃ by over half.", "The gradients are those of the magnetic state, whose order, uneven filling of the orbitals or slight distortion can give a site a gradient or an asymmetry that the structure's symmetry forbids. Where it makes a site's atoms differ, the largest is given. An NQR line leaves out the hyperfine field of that order, which would split it.", "The remaining notes are on the crystal's structure and ground state.", "The ground state's moments on neptunium are the spins alone, without the orbital moments that spin–orbit coupling brings. The real moments on neptunium, and their order, may be quite different, or they may vanish.", "With spin–orbit coupling a gap in r²SCAN+U is usually too narrow, so it needn't be nearer the real one than the gap without.", "r²SCAN+U can choose the wrong magnetic order, or give one to a crystal that really has none."], "caution": "The crystal's structure or ground state is in some doubt; see the notes after the results.", "structure": {"cell": {"a": 12.773, "b": 3.491, "c": 5.138, "beta": 114.68}, "sites": [["Ag", "4i", 0.2993, 0, 0.2619], ["Np", "2a", 0, 0, 0], ["O", "4i", 0.1421, 0, 0.3375], ["O", "4i", 0.4433, 0, 0.1581]], "relaxed_in": "r²SCAN+U (U = 1 eV on Np)", "starting_structure": "a calculated one from the Alexandria database"}, "values": {"sites": {"Ag": {"Vzz_1e21_V_per_m2": -11.9, "asymmetry": 0.29}, "Np": {"Vzz_1e21_V_per_m2": null}, "O1": {"Vzz_1e21_V_per_m2": -4.23, "asymmetry": 0.62, "Vzz_axis": "along b", "isotope": "17O", "quadrupole_coupling_size_MHz": 2.62, "highest_NQR_line_MHz": 0.738}, "O2": {"Vzz_1e21_V_per_m2": -6.62, "asymmetry": 0.6, "Vzz_axis": "at 82° to its shortest bond (to Ag)", "isotope": "17O", "quadrupole_coupling_size_MHz": 4.1, "highest_NQR_line_MHz": 1.16}}}, "ground_state": {"method": "r²SCAN+U", "program": "dft", "energy_above_hull_meV_per_atom": 0, "magnetic_order": "antiferromagnetic"}, "notes_on_the_results": {"notes": ["In 10²¹ V/m², Vzz comes out as −83.1 (asymmetry 0.31) at Np. That isn't given as a value, since the f shell may be partly filled, and this calculation can't be relied on for which of its orbitals are filled.", "By Löwdin's projections, O1's p orbital along the axis of Vzz holds 1.66 electrons, and the two across it 1.55 each on average; O2's p orbital along the axis of Vzz holds 1.72 electrons, and the two across it 1.55 each on average. These counts move charge from anions to cations, so they compare only between sites with like neighbours, and to about 0.03 electron. In our tests an imbalance of under 0.2 electron followed the gradient poorly.", "The remaining notes are on the crystal's structure and ground state.", "The electrons with a U may settle in several states, and this is the lowest that a search found in this cell."]}, "run_times": {"this_property": ["r²SCAN+U single point with electric field gradients (14 atoms, 240 k-points, spin-polarised): 25 s on 16 vCPUs (AMD EPYC).", "r²SCAN+U single point (14 atoms, 240 k-points, spin-polarised): 59 s on 16 vCPUs (Intel Xeon).", "Together these used 22 vCPU-minutes."]}}